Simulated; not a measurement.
{"formula": "CrPt", "space_group": "P4/mmm", "property": "magnetic moments under pressure", "method": {"name": "r²SCAN, from cells of slightly less and more volume with the shape and atoms relaxed, at 0 K", "program": "dft", "known_error": "In our tests of r²SCAN on three strongly magnetic metals, the net moment's fall with pressure was within 12% of the measured one in two of them, but three times too small in YFe₂, and in 29 crystals whose d ln m/d ln V was 1 or more, another meta-GGA found no magnetic order in half, and typically differed by a factor of two in the rest."}, "notes": ["r²SCAN can give V, Cr or Mn moments that are too large, or that the real metal lacks, and may then make it far too soft. In one test, on ten metals in which a third or more of the atoms were of those elements and had at least 1 μB, three bulk moduli were 24 to 43% below the measured ones, and the rest within 18%.", "The values leave out spin–orbit coupling.", "The remaining notes are on the crystal's structure and ground state.", "r²SCAN can give a metal moments that are too large, or that the real one lacks, and can choose the wrong order.", "r²SCAN's large moments on Cr made several metals' volumes over 5% too large in our tests."], "caution": "The crystal's structure or ground state is in some doubt; see the notes after the results.", "values": {"log_moment_slope_with_log_volume": 0.91, "hydrostatic_bulk_modulus_GPa": 195}, "structure": {"cell": {"a": 2.739, "c": 3.808}, "sites": [["Cr", "1a", 0, 0, 0], ["Pt", "1d", 0.5, 0.5, 0.5]], "relaxed_in": "r²SCAN", "starting_structure": "a calculated one from the Materials Project"}, "ground_state": {"method": "r²SCAN", "program": "dft", "energy_above_hull_meV_per_atom": 0, "magnetic_order": "antiferromagnetic"}, "notes_on_the_results": {"notes": ["With 2% less and more volume (steps of 0.02 in ln V), and the shape and atoms relaxed, in the same magnetic order, the pressure changes by +4.10 and −3.68 GPa, which is a bulk modulus of 195 GPa. Each 1% of volume changes a by 0.36% and c by 0.28%.", "The integral of the spin density's size, which is 1.71 μB per atom, changes by −1.83% when squeezed and by +1.81% when stretched, so d ln m/d ln V is 0.91.", "The remaining notes are on the crystal's structure and ground state.", "Learned potentials relaxed some other structures of this formula and put them higher, and DFT didn't calculate them, so one may still be lower."]}, "run_times": {"this_property": ["r²SCAN relaxation in a fixed cell, 7 runs (4 atoms, 3,456 k-points, spin-polarised, 1 step): 9 to 13 s each on 16 vCPUs (AMD EPYC), summing to 76 s."]}}